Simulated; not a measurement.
{"formula": "SrZn2Ge2", "space_group": "I4/mmm", "property": "optical response and colour of a metal", "method": {"name": "r²SCAN", "program": "dft", "known_error": "In our tests on 21 metals, its reflectance near 633 nm missed the measured one by 4 percentage points in the median, but by 19 to 28 in copper, TiN and AuAl₂, and in an earlier test by 38 in VN."}, "notes": ["The spectrum is that of independent particles, without local fields or spin–orbit coupling. The free electrons' damping isn't calculated, but taken as 0.1 eV. The transitions between bands are smeared by 0.1 eV, and their lifetimes, which would smooth peaks and dips, are left out.", "A reflectance is a flat surface's at normal incidence, and the colour is that of its mirror reflection in daylight. They and ε are means over polarisations. The film is free-standing and has that mean ε, and the sunlight is AM1.5G. The sphere is far smaller than the wavelength, and a value for a range is a mean over photon energy.", "The lowest plasmon is taken as the first energy at which ε₁ rises through zero with an ε₂ under 2, or under 5 if that zero is sharp. The strongest peak of energy loss can lie far higher. Over 8 eV ε₁ often grazes zero, so the plasmon can be many eV wide, and another zero could have counted. Its energy hasn't been tested against measurement."], "structure": {"cell": {"a": 4.393, "c": 10.499}, "sites": [["Sr", "2a", 0, 0, 0], ["Zn", "4d", 0, 0.5, 0.25], ["Ge", "4e", 0, 0, 0.3795]], "relaxed_in": "r²SCAN", "starting_structure": "a calculated one from the Materials Project"}, "values": {"unscreened_plasma_energy_of_free_electrons_eV": 3.68, "least_unscreened_plasma_energy_over_polarisations_eV": 2.99, "polarisation_of_plasmon_and_onset": "across c", "lowest_plasmon_eV": 13.9, "interband_onset_eV": null, "reflectance_percent": {"450 nm": 57, "550 nm": 51, "633 nm": 53, "650 nm": 53}, "permittivity_at_633_nm": {"ε1": 7.5, "ε2": 26}, "interband_ε2": {"0.5 eV": 12, "0.75 eV": 9.6, "1 eV": 9.7, "1.25 eV": 13, "1.5 eV": 20, "2 eV": 25, "3 eV": 20, "5 eV": 7.3}, "colour_CIELAB": {"L*": 77, "a*": 4, "b*": -4, "C*": 6}, "sunlight_absorbed_by_an_opaque_piece_percent": 48, "daylight_through_a_10_nm_film_percent": 20, "width_of_hyperbolic_range_eV": 0.0, "absorption_of_a_small_sphere_in_water_um2_per_um3": {"400 to 700 nm": 10, "700 to 1350 nm": 4.3}, "mean_interband_ε2_from_800_to_2500_nm": 12}, "ground_state": {"method": "r²SCAN", "program": "dft", "energy_above_hull_meV_per_atom": 0, "magnetic_order": "none"}, "notes_on_the_results": {"notes": ["The free electrons' plasma energy is 3.68 eV (4.0 across c and 3.0 along c). The plasmon is given for light polarised across c, where the crystal conducts best. That polarisation's ε₁ first rises through zero at 0.93 eV, but with an ε₂ of 11 that is too damped to count as a plasmon. The lowest zero that is sharp, or has little loss, is the plasmon at 13.90 eV.", "Up to 8 eV, the mean ε₂ of the transitions between bands has local peaks of 27 at 1.8 eV and 26 at 2.7 eV. For light polarised across c, the ε₂ of the transitions between bands is already over 1 at 0.3 eV, the lowest energy that is looked at, so no onset is given. A clear window, in which it stays under 1 just above the plasmon, is looked for only where the plasmon lies under 5 eV.", "At 633 nm, by axis, ε is 8.4 + 18i across c and 5.8 + 41i along c. Depending on the polarisation, it reflects 48% across c and 63% along c, a contrast of 15 points.", "Between 0.5 and 5 eV, a small sphere of it in water absorbs with its most prominent peak at 0.90 eV, where its cross-section for each volume is 6.4 μm² per μm³ and ε is −1.8 + 11i for the polarisation that absorbs most. By 5 eV that cross-section has risen further, to 63. The sphere's plasmon needs ε₁ near −3.5 and a small ε₂.", "From 2.21 eV to 2.84 eV, ε₁ is negative for one polarisation and positive for another, and that is the widest of several such stretches. But to count as hyperbolic it has to be larger in size than ε₂ in both, and no such range is 0.05 eV wide. Within that stretch it comes nearest at 2.74 eV, where ε is 5.0 + 27i across c and −4.0 + 24i along c."]}, "run_times": {"this_property": ["r²SCAN single point with independent-particle optics (5 atoms, 600 k-points, 35 empty bands): 3.6 min on 4 vCPUs (Intel Xeon)."]}}